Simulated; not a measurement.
{"fragment": "CH3CHC", "formula": "C3H4", "face": "Al₃Ti(110)", "about": "Part of a network of reactions for the thermal atomic layer deposition of Al3Ti on itself. The slab was cut from the crystal at rev-vdW-DF2's lattice (a = 3.833, c = 8.610 Å), and is 8.1 Å thick, with its lowest 57% of atoms held and Al outermost. In rev-vdW-DF2 it had the lowest surface energy of 23 endings of 9 low-index faces that aren't polar, each in its smallest cell, at chemical potentials midway between those of the film's equilibria with its two neighbouring solids. In rev-vdW-DF2's tests of this slab with Cl, CO and an adatom, a finer k-mesh than the energies' moved an energy of adsorption by up to 0.03 eV (1.9%), a wider cell (where the site was the same) by 0.007 eV (0.5%), and more held layers by 0.07 eV (4.5%), where the percentages are of those energies' mean size.", "method": "Plane-wave PAW DFT. rev-vdW-DF2 made the structures and vibrations, from starts that learned potentials proposed, and r²SCAN+rVV10, optB88-vdW and RPBE are single points on those structures. optB88-vdW is close kin to rev-vdW-DF2, so their agreement shows little, and RPBE has no dispersion, so it binds large fragments too weakly. A star marks what is adsorbed. Each fragment is alone in its cell on a clean face, where a film that grows is crowded and rough. Energies are electronic, with no zero-point energy unless they say so. The slab is Al66Ti18, with its lowest 48 atoms held, in a cell of 1.40 nm² by 25 Å, with a dipole correction. Its k-mesh is 2×2 shifted for structures and 3×3 shifted for energies, which are extrapolated from a Gaussian smearing of 0.2 eV. Each energy had a search for lower electronic states. rev-vdW-DF2's also tested for a magnet, and the other methods have spin only where it found one. Free molecules and solids were relaxed in rev-vdW-DF2 too, in cells and meshes of their own, and each method has one cutoff for them and the slab. Atoms count as bonded within 1.22 times the sum of their covalent radii plus 0.1 Å, and hollows of different stacking aren't told apart. Wavenumbers are with the slab held still, so by the reduced mass the stretch of a bond to one of its atoms is too low, by up to about half where that atom is much the lighter.", "search": "The learned potential PET-MAD relaxed 112 starts, which were made by docking it at random sites. It then tried 64 changes to the lowest. Another learned potential relaxed 144 more starts. DFT relaxed 4 of the proposed structures.", "known_errors": ["Against 9 binding energies of H, O and small molecules on Ru, Rh and Ir, derived from measurements, the mean absolute error was 0.33 eV (29% of the mean size) in rev-vdW-DF2, 0.49 (43%) in r²SCAN+rVV10, 0.33 (29%) in optB88-vdW and 0.29 (25%) in RPBE. In rev-vdW-DF2, all of them were too strong. RPBE's error is mostly that of NH₃ and two alkanes, which it binds too weakly or not at all. In rev-vdW-DF2, 7 differences between them of over 0.2 eV (0.61 on average) were 25% off, and 100% had the right sign. So rev-vdW-DF2 missed our pass mark (0.2 eV and 25%, with differences under 50% off and 85% right in sign). Trends between faces are barely tested. No measured case had a halogen, a precursor or a large ligand, or was on Mo or a compound.", "A random 75 early fragments were searched again, about three times as hard and from another seed. In rev-vdW-DF2 that found a state over 0.1 eV lower (3% of a mean formation energy) in 6 of them, by at most 0.8 eV. The larger ones among them had had about 50 to 65 starts on PET-MAD, where later ones have 112."], "formation_energy_eV": {"reaction": "3 CH4(g) → CH3CHC* + 4 H2(g)", "rev-vdW-DF2": 2.85, "r²SCAN+rVV10": 3.25, "optB88-vdW": 2.76, "RPBE": 3.84, "range": "1.08 eV, 34% of their mean size (0.49 eV without RPBE)", "signs": "agree"}, "in_rev-vdW-DF2": {"bonded": "C to 2 Al and 1 Ti", "bonds_to_the_slab_Å": {"C1–Al(s)": [1.96, 1.97], "C1–Ti(s)": [2.25]}, "own_bonds_Å": {"C1–C2": 1.39, "C2–H3": 1.1, "C2–C4": 1.51, "C4–H5": 1.1, "C4–H6": 1.11, "C4–H7": 1.1}, "bader_charge_e": -1.7, "bader_charges_e": {"C1": -1.6, "C2": -0.11, "H3": -0.0, "C4": 0.01, "H5": -0.01, "H6": 0.02, "H7": -0.0}, "work_function_eV": {"clean": 4.3, "with_it": 4.07}, "d_band_centre_of_the_bonded_atoms_when_clean_eV": 1.23, "largest_move_of_a_slab_atom_Å": 0.24, "wavenumbers_cm-1": "86 107 211 234 268 379 411 583 775 898 988 1054 1244 1341 1392 1417 1437 2897 2928 2957 2996", "poses_and_their_eV_above_it_on_the_structures_mesh": [["C to 2 Al and 1 Ti", 0.0], ["C to 2 Al and 1 Ti; C to 1 Al", 0.12], ["C to 2 Al and 1 Ti; C to 1 Al", 0.15], ["C to 3 Al and 1 Ti; C to 1 Al", 0.19]], "structure_Å": "C1 0.00 0.00 0.79; C2 -0.07 -1.11 1.62; H3 -1.06 -1.48 1.93; C4 1.05 -1.53 2.55; H5 1.00 -2.60 2.82; H6 0.95 -0.95 3.48; H7 2.04 -1.31 2.12; Ti(s) 0.01 -1.21 -1.10; Al(s) 1.50 1.07 0.11; Al(s) -1.48 1.08 0.07"}, "run_times": ["a search for a fragment's poses with the learned potential PET-MAD (91 atoms): 546 s on 16 vCPUs (AMD EPYC).", "relaxations with a learned potential, and not DFT (91 atoms): 35 s on one shared H100.", "rev-vdW-DF2 relaxation of a slab, 5 runs (84 to 91 atoms): 22 to 91 s each on 16 vCPUs (AMD EPYC).", "rev-vdW-DF2 single point on a slab, with a search for lower electronic states, 3 runs (84 to 91 atoms): 16 to 640 s each on 16 vCPUs (AMD EPYC, Intel Xeon).", "r²SCAN+rVV10 single point on a slab, with a search for lower electronic states, 2 runs (84 to 91 atoms): 87 to 380 s each on 16 vCPUs (AMD EPYC, Intel Xeon).", "optB88-vdW single point on a slab, with a search for lower electronic states, 2 runs (84 to 91 atoms): 23 to 29 s each on 16 vCPUs (AMD EPYC).", "RPBE single point on a slab, with a search for lower electronic states, 2 runs (84 to 91 atoms): 21 to 65 s each on 16 vCPUs (AMD EPYC, Intel Xeon).", "rev-vdW-DF2 force constants of an adsorbate by finite differences in the DFT code, 2 runs (91 atoms): 680 to 822 s each on 16 vCPUs (Intel Xeon)."]}